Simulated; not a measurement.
{"formula": "SrIrPdGaSn", "space_group": "P4/nmm", "property": "band gap", "method": {"name": "HSE06, without phonons or spin–orbit coupling", "program": "dft", "known_error": "In our tests HSE06 closed several narrow gaps, of up to 0.3 eV, and an optical one of 0.75 eV. A zero can also be false where the real crystal has a lower symmetry."}, "structure": {"origin_choice": 2, "cell": {"a": 4.441, "c": 10.622}, "sites": [["Sr", "2c", 0.25, 0.25, 0.226], ["Ir", "2a", 0.75, 0.25, 0], ["Pd", "2c", 0.25, 0.25, 0.6472], ["Ga", "2c", 0.25, 0.25, 0.8909], ["Sn", "2b", 0.75, 0.25, 0.5]], "relaxed_in": "r²SCAN", "starting_structure": "a calculated one from the Open Quantum Materials Database"}, "values": {"band_gap_eV": 0.0, "band_gap_with_spin_orbit_eV": null}, "ground_state": {"method": "r²SCAN", "program": "dft", "energy_above_hull_meV_per_atom": 56, "band_gap_eV": 0.0, "band_gap_with_spin_orbit_eV": 0.0, "magnetic_order": "none"}, "notes_on_the_results": {"notes": ["HSE06 with spin–orbit coupling wasn't run, since so plain a metal would have no gap with it either."]}, "run_times": {"this_property": ["HSE06 single point with band energies (10 atoms, 72 k-points, bands at 7 k-points): 48 s on 16 vCPUs (Intel Xeon)."]}}